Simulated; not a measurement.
{"formula": "Sr6AsN2I3", "space_group": "C2/m", "property": "orbital make-up of the electronic states", "method": {"name": "r²SCAN+rVV10, with Löwdin's projections of the states", "program": "our DFT code", "known_error": "In our tests on 61 crystals, our DFT code and VASP agreed within 0.05 eV on a centre and 1 point on a share nine times in ten, but another choice of orbitals often changes a share by 10 to 60% of itself, and typically moves a centre by 0.1 eV, or by 0.3 for an early metal's d and 0.7 for a metal's p."}, "notes": ["Our DFT code projects the states on free atoms' orbitals, made orthogonal by Löwdin's method, and our own script averages over energy, so counts and shares are approximate.", "A shell's centre is the mean energy of the middle 80% of its filled states, over all its element's atoms, and its marks are the means around their 10% and 90% points. Its count includes its share of the bonds, so a formally empty shell has one too.", "What a shell has below the lowest energy that is counted, as in the 2s bands of N, O and F, is left out, so its count can be short.", "Energies are from the valence-band top, and states are counted down to −12 eV, or −17 for As 4s. A shell may have gaps between its marks, so its centre is a mean and needn't be a level. Weight in a distant band can pull a mark far out, and the centre too.", "The shares of the highest filled and the lowest empty state are means over any states that are degenerate with them. Those within 0.3 eV can differ, since a flatter band nearby can outweigh that state.", "The rest of the states lies in shells that aren't named, such as most elements' outer s, or in no orbital, as between the atoms. Most metals' empty p shells aren't projected on, so their neighbours' counts and shares take in part of that weight.", "The empty d shell of Sr is projected on for the shares, and not for the counts.", "The d shell of Sr is wide enough to take in part of the neighbours' states, so its weight in the filled states can be too high.", "These states are calculated without spin–orbit coupling, which would split I 5p.", "The remaining notes are on the crystal's structure and ground state.", "The gap in r²SCAN+rVV10 is typically 20 to 30% too narrow, by our tests."], "values": {"filled_shells": {"As 4s": {"electrons_per_atom": 1.7, "centre_eV": -8.64, "lower_mark_eV": -8.7, "upper_mark_eV": -8.6}, "As 4p": {"electrons_per_atom": 5.0, "centre_eV": -0.52, "lower_mark_eV": -1.1, "upper_mark_eV": -0.1}, "N 2p": {"electrons_per_atom": 4.8, "centre_eV": -0.46, "lower_mark_eV": -1.0, "upper_mark_eV": -0.1}, "I 5p": {"electrons_per_atom": 5.7, "centre_eV": -3.5, "lower_mark_eV": -4.3, "upper_mark_eV": -2.4}}, "shares_within_0.3_eV_of_the_valence_band_top_percent": {"N 2p": 47, "As 4p": 28, "Sr 4d": 20, "I 5p": 1, "the rest": 4}, "shares_within_0.3_eV_of_the_conduction_band_bottom_percent": {"Sr 4d": 91, "N 2p": 1, "I 5p": 1, "the rest": 7}, "shares_of_the_highest_filled_state_percent": {"N 2p": 43, "As 4p": 33, "Sr 4d": 18, "I 5p": 3, "the rest": 3}, "shares_of_the_lowest_empty_state_percent": {"Sr 4d": 92, "N 2p": 1, "the rest": 7}}, "structure": {"cell": {"a": 7.232, "b": 12.523, "c": 8.145, "beta": 107.28}, "sites": [["Sr", "4i", 0.3093, 0, 0.823], ["Sr", "8j", 0.244, 0.1845, 0.179], ["As", "2a", 0, 0, 0], ["N", "4g", 0, 0.3331, 0], ["I", "2d", 0, 0.5, 0.5], ["I", "4h", 0, 0.1604, 0.5]], "relaxed_in": "r²SCAN+rVV10", "starting_structure": "a calculated one from the Alexandria database"}, "ground_state": {"method": "r²SCAN+rVV10", "program": "our DFT code", "energy_above_hull_meV_per_atom": 29, "magnetic_order": "none"}, "run_times": {"this_property": ["Our DFT code, r²SCAN+rVV10 single point with density of states, 2 runs (12 atoms, 4×4×4 k-mesh, 567-point k-mesh for the density of states): 27 to 47 s each on 16 vCPUs.", "Of these, the runs added for the analysis of the shells (methods run: r²SCAN+rVV10) used 7.2 vCPU-minutes.", "Of these, the runs added for the analysis of the band edges (methods run: r²SCAN+rVV10) used 13 vCPU-minutes.", "A calculation may also rest on runs that weren't added for it."]}}